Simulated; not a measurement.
{"formula": "Pt2Ge", "space_group": "Pnma", "property": "orbital make-up of the electronic states", "method": {"name": "r²SCAN, with Löwdin's projections of the states", "program": "our DFT code", "known_error": "In our tests on 61 crystals, our DFT code and VASP agreed within 0.05 eV on a centre and 1 point on a share nine times in ten, but another choice of orbitals often changes a share by 10 to 60% of itself, and typically moves a centre by 0.1 eV, or by 0.3 for an early metal's d and 0.7 for a metal's p."}, "notes": ["Our DFT code projects the states on free atoms' orbitals, made orthogonal by Löwdin's method, and our own script averages over energy, so counts and shares are approximate.", "A shell's centre is the mean energy of the middle 80% of its filled states, over all its element's atoms, and its marks are the means around their 10% and 90% points. Its count includes its share of the bonds, so a formally empty shell has one too.", "Energies are from the Fermi level, and states are counted down to −12 eV, or −17 for Ge 4s and Ge 4p. A shell may have gaps between its marks, so its centre is a mean and needn't be a level. Weight in a distant band can pull a mark far out, and the centre too.", "Densities of states are of both spins, and are converged to about 5%, except beside narrow peaks and in dips. Those at the Fermi level are averaged over about 0.1 eV, so beside a steep edge they take in its tail.", "The rest of the states lies in shells that aren't named, such as most elements' outer s, or in no orbital, as between the atoms. Most metals' empty p shells aren't projected on, so their neighbours' counts and shares take in part of that weight.", "These states are calculated without spin–orbit coupling, which would split Pt 5d."], "structure": {"cell": {"a": 6.64, "b": 3.531, "c": 8.007}, "sites": [["Pt", "4c", 0.0401, 0.25, 0.1458], ["Pt", "4c", 0.115, 0.25, 0.6038], ["Ge", "4c", 0.2466, 0.25, 0.8876]], "relaxed_in": "r²SCAN", "starting_structure": "a calculated one from the Alexandria database"}, "values": {"filled_shells": {"Pt 5d": {"electrons_per_atom": 9.0, "centre_eV": -3.53, "lower_mark_eV": -6.1, "upper_mark_eV": -1.4}, "Ge 4s": {"electrons_per_atom": 1.4, "centre_eV": -9.94, "lower_mark_eV": -11.6, "upper_mark_eV": -2.9}, "Ge 4p": {"electrons_per_atom": 2.8, "centre_eV": -5.01, "lower_mark_eV": -7.4, "upper_mark_eV": -1.2}}, "states_at_the_fermi_level_per_eV_per_atom": 0.22, "mean_states_per_eV_per_atom_in_ranges_from_the_fermi_level": {"−1.5 to 0 eV": 0.58, "−0.3 to 0 eV": 0.23, "0 to 0.3 eV": 0.2, "0 to 1.5 eV": 0.28}, "shares_at_the_fermi_level_percent": {"Pt 5d": 48, "Ge 4p": 30, "Ge 4s": 8, "the rest": 14}, "states_at_the_fermi_level_per_eV_per_atom_of_its_element": {"Pt 5d": 0.16, "Ge 4s": 0.055, "Ge 4p": 0.19}}, "ground_state": {"method": "r²SCAN", "program": "our DFT code", "energy_above_hull_meV_per_atom": 76, "magnetic_order": "none"}, "notes_on_the_results": {"notes": ["Within 1.5 eV of the Fermi level the density of states, per eV and atom and averaged over about 0.1 eV, is highest (0.99) at −1.45 eV. Within 1.5 eV of the Fermi level it is lowest (0.17) at +0.75 eV.", "The remaining notes are on the crystal's structure and ground state.", "The crystal lies 76 meV per atom above another structure of this formula, one built by analogy with a form of Pt₂Si, in space group I4/mmm."]}, "run_times": {"this_property": ["Our DFT code, r²SCAN single point with density of states (12 atoms, 300 k-points, 1,520-point k-mesh for the density of states): 38 s on 16 vCPUs (AMD EPYC)."]}}